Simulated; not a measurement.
{"formula": "CsSrCl3", "space_group": "Pm-3m", "property": "electronic permittivity and Born charges", "method": {"name": "HSE06 perturbation theory, with the ions held, on the structure from r²SCAN+rVV10", "program": "dft", "known_error": "In our tests of HSE06 on 19 crystals without moments, the electronic permittivity was typically 2% from the measured one, and at worst 35% too low."}, "notes": ["The indices and the reflectance, at normal incidence, hold well below the gap and above the vibrations, and the polarisability is by Clausius and Mossotti's relation.", "Tensors have x along a and y in the plane of a and b, and a Born tensor is that of the atom at its site's listed position, with a row for each direction of the field.", "The structure's stability wasn't tested in HSE06.", "The remaining notes are on the crystal's structure and ground state.", "The gap of a halide in r²SCAN+rVV10 is typically 25 to 35% too narrow, by our tests."], "caution": "The crystal's structure or ground state is in some doubt; see the notes after the results.", "values": {"electronic_permittivity": 2.45, "refractive_index": 1.56, "principal_refractive_indices": [1.564, 1.564, 1.564], "birefringence": 0.0, "reflectance_below_the_gap": 0.048, "electronic_polarisability_Å3_per_formula_unit": 13.8, "electronic_permittivity_tensor": [[2.45, 0, 0], [0, 2.45, 0], [0, 0, 2.45]], "born_charges_e": [{"site": "Cs", "mean": 1.3}, {"site": "Sr", "mean": 2.39}, {"site": "Cl", "mean": -1.23, "tensor": [[-1.84, 0, 0], [0, -0.92, 0], [0, 0, -0.92]]}]}, "structure": {"cell": {"a": 5.624}, "sites": [["Cs", "1a", 0, 0, 0], ["Sr", "1b", 0.5, 0.5, 0.5], ["Cl", "3c", 0, 0.5, 0.5]], "relaxed_in": "r²SCAN+rVV10", "starting_structure": "a calculated one from the Materials Cloud three-dimensional crystals database, as copied in the data set Massive Atomic Diversity"}, "ground_state": {"method": "r²SCAN+rVV10", "program": "dft", "energy_above_hull_meV_per_atom": 36, "magnetic_order": "none"}, "notes_on_the_results": {"notes": ["The remaining notes are on the crystal's structure and ground state.", "Another structure of this formula, one from the Materials Project in space group Pnma, lies 17 meV per atom below the crystal."]}, "run_times": {"this_property": ["HSE06 single point (5 atoms, 3×3×3 k-mesh): 5 s on 16 vCPUs (AMD EPYC).", "HSE06 DFPT permittivity and Born charges with their ground state (5 atoms, 3×3×3 k-mesh, further k-points of its own for the field's response): 26 s on 16 vCPUs (AMD EPYC).", "Together these used 8.3 vCPU-minutes."]}}